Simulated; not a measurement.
{"formula": "HfAu", "space_group": "P4/nmm", "property": "relaxed structure and ground state", "method": {"name": "BEEF-vdW", "program": "VASP 6.6.1", "in_general": "The crystal is relaxed with density functional theory in VASP, a plane-wave PAW code, using BEEF-vdW, a nonlocal van der Waals functional that was trained on molecules, solids and surfaces, with spin. DFT starts from a learned potential's guess (PET-MAD or PET-OMat) where that lies near the starting structure, and from the starting structure too where the guess goes far. A few collinear magnetic orders are tried wherever a moment survives, and the relaxation keeps the starting symmetry unless such an order lowers it. All this is at 0 K, for perfectly ordered crystals, without zero-point energy, spin–orbit coupling or a Hubbard U. VASP gives the energies, forces and stresses, and our own optimiser moves the atoms and the cell, with the stress corrected for the finite cutoff."}, "values": {"volume_Å3_per_atom": 19.86, "density_g_per_cm3": 15.7, "formation_energy_eV_per_atom": -0.49, "band_gap_eV": 0.0, "magnetic_order": "none"}, "structure": {"origin_choice": 2, "cell": {"a": 3.517, "c": 6.423}, "sites": [["Hf", "2c", 0.25, 0.25, 0.1452], ["Au", "2c", 0.25, 0.25, 0.6299]], "relaxed_in": "BEEF-vdW", "starting_structure": "a calculated one from the Materials Project", "before_relaxation": {"space_group": "P4/nmm", "origin_choice": 2, "cell": {"a": 3.484, "c": 6.321}, "sites": [["Hf", "2c", 0.25, 0.25, 0.1484], ["Au", "2c", 0.25, 0.25, 0.6286]]}}, "notes_on_the_results": {"notes": ["Relaxed HfAu: space group P4/nmm, 4 atoms in the primitive cell, 19.86 Å³ per atom, 15.70 g/cm³", "Neighbours: Hf has 6 Au (4 at 2.88, 1 at 3.11 and 1 at 3.31 Å) and 8 Hf (4 at 3.11 and 4 at 3.52 Å). Au has 6 Hf (4 at 2.88, 1 at 3.11 and 1 at 3.31 Å) and 4 Au at 2.99 Å.", "Formation energy: −0.490 eV per atom, from hcp Hf (space group P6_3/mmc) and fcc Au (space group Fm-3m).", "Magnetism: no moments. No lower state came from starting with parallel spins.", "Band gap (BEEF-vdW): none, so it is a metal. The density of states at the Fermi level, averaged over about 0.1 eV, is 0.50 per eV per atom."]}, "run_times": {"this_calculation": ["VASP, BEEF-vdW single point, 3 runs (4 atoms, light settings): from 29 s (75 k-points, spin-polarised) to 52 s (294 k-points, spin-polarised) on 16 vCPUs (AMD EPYC), summing to 1.9 min.", "The learned potential PET-OMat, finite-difference Hessian to precondition DFT's relaxation, 2 runs (4 atoms): 7 to 10 s each on 4 vCPUs (Intel Xeon).", "VASP, BEEF-vdW relaxation, 2 runs (4 atoms): 2.0 min (294 k-points, 4 steps) and 4.3 min (1,440 k-points, 3 steps) on 16 vCPUs (AMD EPYC).", "VASP, BEEF-vdW single point with band energies (4 atoms, 512 k-points, bands at 152 k-points): 85 s on 16 vCPUs (AMD EPYC).", "Together these used 2.6 vCPU-hours."]}}